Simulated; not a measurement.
{"formula": "Cu2AlGeTe4", "space_group": "I-42m", "property": "Bader charges", "method": {"name": "r²SCAN+rVV10, with Bader's analysis of the density", "program": "our DFT code", "known_error": "In our tests on over 100 crystals, our DFT code's and VASP's mean charges of an element differed by 0.01 e in the median, and by about 0.3 e at most, in perchlorates, where our DFT code's match a calculation with all the electrons."}, "notes": ["A Bader charge is not an oxidation state: in a salt it's usually smaller, and in an alloy it also counts how the atoms share the space.", "Our own script averages the atoms' charges, and gives any maximum of the density on a bond between two like atoms of a non-metal or metalloid to those atoms.", "Electrons between the atoms, as in an electride, count as an atom's unless the density has a maximum there.", "The values leave out spin–orbit coupling."], "structure": {"cell": {"a": 6.08, "c": 12.052}, "sites": [["Cu", "4d", 0, 0.5, 0.25], ["Al", "2a", 0, 0, 0], ["Ge", "2b", 0, 0, 0.5], ["Te", "8i", 0.2394, 0.2394, 0.1352]], "relaxed_in": "r²SCAN+rVV10", "starting_structure": "a calculated one from the Alexandria database"}, "values": {"mean_charges_e": {"Cu": 0.21, "Al": 1.96, "Ge": 0.42, "Te": -0.7}, "mean_basin_volumes_Å3": {"Cu": 16.9, "Al": 8.8, "Ge": 23.5, "Te": 39.2}}, "ground_state": {"method": "r²SCAN+rVV10", "program": "our DFT code", "energy_above_hull_meV_per_atom": 71, "magnetic_order": "none"}, "run_times": {"this_property": ["Our DFT code, r²SCAN+rVV10 single point with Bader charges (8 atoms, 392 k-points): 40 s on 4 vCPUs (AMD EPYC)."]}}